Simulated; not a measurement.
{"formula": "CsRbMgPb", "space_group": "Ama2", "property": "relaxed structure and formation energy", "method": {"name": "r²SCAN", "program": "our DFT code", "known_error": "On alloys and other crystals with few anions or none in our tests, it missed measured formation enthalpies by 0.05 eV per atom and volumes by 1.5% on average. Its competing phases and elements may have used any of our builds. Put on one zero, their energies agreed within 0.13 meV per atom in nine of ten, but about one magnetic run in fifty ended in another state."}, "notes": ["A learned potential took the relaxation's first steps, and DFT finished it. No distortion of lower symmetry was looked for, except any that an order of spins or orbitals brings, so the crystal may be unstable against one.", "The values with spin–orbit coupling rest on a further run, with no atom moved. All the others leave it out. In our tests on six compounds, our DFT code and VASP differed by 0.01 eV per atom on average in the coupling's effect on the formation energy.", "The hull is built from a list of measured and predicted phases of these elements, in the same method. Most of those were relaxed by a learned potential and then loosely by DFT, which in a few left the potential's cell as it was.", "Without spin–orbit coupling, which lowers free atoms of Tl, Pb, Bi and Po, the cohesive energy is too high.", "The formation energy is relative to bcc Cs, bcc Rb, hcp Mg and fcc Pb.", "Our list of phases has no other structure of this formula, so none was compared.", "Its two gaps alone don't show whether spin–orbit coupling has inverted the bands.", "Without spin–orbit coupling, the gap in r²SCAN of a compound of Pb, Bi or Po can be far wider than the real one, as it is in PbTe and Bi₂Te₃.", "With spin–orbit coupling a gap in r²SCAN is usually too narrow, unless the bands are inverted, so it needn't be nearer the real one than the gap without."], "caution": "Some of these results are doubtful; see the notes after them.", "structure": {"cell": {"a": 6.882, "b": 9.116, "c": 11.94}, "sites": [["Cs", "4b", 0.25, 0.1367, 0], ["Rb", "4b", 0.25, 0.1376, 0.3381], ["Mg", "4a", 0, 0, 0.6707], ["Pb", "4b", 0.25, 0.2471, 0.6649]], "relaxed_in": "r²SCAN", "before_relaxation": {"source": "a calculated one from the Open Quantum Materials Database", "space_group": "Ama2", "cell": {"a": 6.867, "b": 9.111, "c": 11.848}, "sites": [["Cs", "4b", 0.25, 0.1401, 0], ["Rb", "4b", 0.25, 0.1407, 0.3431], ["Mg", "4a", 0, 0, 0.6724], ["Pb", "4b", 0.25, 0.2528, 0.6686]]}}, "values": {"formation_energy_eV_per_atom": -0.233, "energy_above_hull_meV_per_atom": 4, "cohesive_energy_eV_per_atom": 1.72, "band_gap_eV": 0.24, "gap_is_direct": false, "least_direct_gap_eV": 0.34, "density_g_per_cm3": 3.99, "volume_Å3_per_atom": 46.82, "magnetic_order": "none", "formation_energy_with_spin_orbit_eV_per_atom": -0.252, "band_gap_with_spin_orbit_eV": 0.13, "least_direct_gap_with_spin_orbit_eV": 0.37, "dimensions_of_bonding": 3, "is_polar": true, "nearest_neighbours_Å": {"Mg–Pb": 2.84, "Rb–Pb": 4.03, "Cs–Rb": 4.04}, "neighbours": {"Cs": "5 Rb at 4.04 to 4.96 Å, 4 Pb (1 at 4.06, 2 at 4.10 and 1 at 4.13 Å), 2 Cs at 4.25 Å and 4 Mg (2 at 4.25 and 2 at 4.47 Å)", "Rb": "4 Pb (1 at 4.03, 1 at 4.12 and 2 at 4.15 Å), 5 Cs at 4.04 to 4.96 Å, 4 Mg (2 at 4.23 and 2 at 4.51 Å) and 2 Rb at 4.26 Å", "Mg": "2 Pb at 2.84 Å (177° apart), 2 Mg at 3.44 Å, 4 Rb (2 at 4.23 and 2 at 4.51 Å) and 4 Cs (2 at 4.25 and 2 at 4.47 Å)", "Pb": "2 Mg at 2.84 Å (75° apart), 4 Rb (1 at 4.03, 1 at 4.12 and 2 at 4.15 Å) and 4 Cs (1 at 4.06, 2 at 4.10 and 1 at 4.13 Å)"}, "lowest_mixture_of_other_formulas": [{"formula": "Cs2MgPb", "space_group": "Cmcm", "share_of_atoms": 0.5, "formation_energy_eV_per_atom": -0.246, "structure_is_from": "OQMD"}, {"formula": "Rb2MgPb", "space_group": "Cmcm", "share_of_atoms": 0.5, "formation_energy_eV_per_atom": -0.227, "structure_is_from": "OQMD"}], "energy_above_that_mixture_meV_per_atom": 4}, "notes_on_the_results": {"notes": ["With a gap as narrow as this crystal's, r²SCAN can put the wrong valley lowest, as it does in Ge.", "No moments survive from a start with parallel spins.", "The band gap is indirect, from the zone-boundary point k = (0, 0, 1) to Γ. The least direct gap lies at Γ. Here k is in the reciprocal axes of the conventional cell."]}, "run_times": {"relaxation_and_ground_state": ["The learned potential PET-MAD, first guess at the structure, which DFT may not use (8 atoms): 10 s on 4 vCPUs (AMD EPYC).", "Our DFT code, r²SCAN single point, 4 runs (8 atoms): from 10 s (36 k-points, light settings) to 32 s (24 k-points, spin-polarised) on 4 vCPUs (Intel Xeon), summing to 74 s.", "Our DFT code, r²SCAN relaxation (8 atoms, 54 k-points, 6 steps): 43 s on 4 vCPUs (Intel Xeon).", "Our DFT code, r²SCAN relaxation (8 atoms, 96 k-points, 2 steps): 12 s on 16 vCPUs (Intel Xeon).", "Our DFT code, r²SCAN single point with band energies, 2 runs (8 atoms, 72 k-points): 18 s (bands at 9 k-points) and 38 s (bands at 63 k-points) on 4 vCPUs (Intel Xeon).", "Our DFT code, r²SCAN+SOC single point with band energies, 2 runs (8 atoms, 36 k-points): 16 s (bands at 11 k-points) and 16 s (with a search for the band edges over many further k-points) on 16 vCPUs (Intel Xeon).", "Together these used 24 vCPU-minutes."]}}